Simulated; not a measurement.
{"formula": "YAgSe2", "space_group": "P-42_1m", "property": "lattice thermal conductivity", "of": {"temperature_K": 600}, "method": {"name": "the phonons' Boltzmann equation with three-phonon, four-phonon and isotope scattering, and wave-like tunnelling between branches, on forces from r²SCAN", "program": "The DFT code, phono3py 4.13 and FourPhonon 1.3, with our own scripts for the force constants", "known_error": "In our tests near 300 K, some in PBEsol, crystals that were too anharmonic for this method or had imaginary modes came out at 0.3 to 4 times the measured value."}, "notes": ["The crystal is taken as perfectly ordered, and any mixing of its elements on one kind of site, as in a solid solution, would usually lower the conductivity, and greatly if their masses differ widely.", "Wavevectors q are in the reciprocal axes of the conventional cell.", "The remaining notes are on the crystal's structure and ground state.", "r²SCAN puts Cu's and Ag's filled d levels too high, so such a compound's gap is typically 0.6 to 1.1 eV too narrow, and can close."], "caution": "Some of these results are doubtful; see the notes after them.", "structure": {"cell": {"a": 6.781, "c": 4.281}, "sites": [["Ag", "2a", 0, 0, 0], ["Y", "2c", 0, 0.5, 0.2171], ["Se", "4e", 0.2015, 0.7015, 0.7245]], "relaxed_in": "r²SCAN", "starting_structure": "a calculated one from the Alexandria database"}, "values": {"conductivity_W_per_m_K": null}, "ground_state": {"method": "r²SCAN", "program": "dft", "energy_above_hull_meV_per_atom": 0, "magnetic_order": "none"}, "notes_on_the_results": {"notes": ["The conductivity isn't settled, since in displacements as large as thermal motion's at 600 K the cubic forces are 32.7% of the harmonic ones, and we trust force constants of the lattice at rest only up to 30%. The fitted force constants give no imaginary phonon.", "Its phonons' widths are on average 9.0% of their frequencies, where we trust this perturbation theory only up to 8%. The solution itself came to 0.84 W/(m K), as a mean over directions. That and the figures below may be far off, and count as no values. In our tests, crystals that were too anharmonic mostly came out at 0.4 to 0.9 times their measured conductivities, but CuI at 4 times. The force constants were fitted to the forces in 140 randomly displaced supercells, with Born charges found by perturbation theory with r²SCAN.", "By direction, the solution came to 0.87 W/(m K) in the plane of a and b, and 0.79 along c.", "The heat capacity is 1.67 MJ/(m³ K). In displacements as large as classical thermal motion's, the cubic forces are 33% of the harmonic ones. The strongest bonds set that figure, which says little of a loosely held atom. Over all the modes, most of which carry little heat, the phonons' widths are on average 9.0% of their frequencies. Four-phonon collisions make 24% of the scattering of those that carry the heat.", "Half of the heat is carried by phonons below 29 cm⁻¹, and nine tenths below 127, in a spectrum that reaches 227. Half is carried by free paths of over 11 nm, in modes that hold 0.61% of the heat capacity. Half is carried by phonons that are faster than 1.8 km/s, and half by those that live longer than 5.8 ps. These medians follow whichever modes still carry the heat, so more scattering can raise them.", "By frequency, in steps of 20 cm⁻¹ from zero, the shares of the heat are 31, 30, 12, 6, 6, 3, 2, 2 and 2%, with 4% above 180. By branch, counted from the lowest at each wavevector, the first 6 carry 27, 20, 19, 6, 2 and 1%, and the other 18 together 25%.", "These are the 8 modes with the largest shares of the heat on this mesh of 1,215 wavevectors, each with its number of equivalent wavevectors, its frequency, speed and lifetime, and their joint share: branch 1 at q = (1/9, 0, 0), ×4, 12 cm⁻¹, 2.1 km/s, 51 ps, 5.0%; branch 3 at q = (1/9, 0, 0), ×4, 21 cm⁻¹, 3.6 km/s, 16 ps, 4.6%; branch 1 at q = (1/9, 0, 1/15), ×8, 14 cm⁻¹, 1.8 km/s, 34 ps, 4.3%; branch 3 at q = (0, 0, 1/15), ×2, 19 cm⁻¹, 3.6 km/s, 32 ps, 4.2%; branch 3 at q = (1/9, 0, 1/15), ×8, 29 cm⁻¹, 3.4 km/s, 7.9 ps, 3.3%; branch 1 at q = (0, 0, 1/15), ×2, 11 cm⁻¹, 2.1 km/s, 65 ps, 3.0%; branch 2 at q = (0, 0, 1/15), ×2, 11 cm⁻¹, 2.1 km/s, 65 ps, 3.0%; branch 2 at q = (1/9, 0, 1/15), ×8, 18 cm⁻¹, 2.2 km/s, 13 ps, 2.3%. The modes nearest Γ also stand for the longer waves that the mesh misses, so their shares, and those of the lowest frequencies, depend on the mesh. The four-phonon rates are sampled at random, so the lifetime and share of a mode that is scattered mostly that way can be far off.", "It would be 24% higher without four-phonon scattering, the same with one isotope of each element, and the same by relaxation times. Tunnelling between modes gives 30% of it, or 0.25 W/(m K), which is left out of the shares of the heat above. Our own correction for the longest sound waves, which phono3py's mesh samples poorly, gives 11% of the conductivity. In grains of 100 nm, whose walls scatter every phonon, it is 0.72 W/(m K), or 86% as much. That includes 0.25 W/(m K) of tunnelling, which was calculated again with the walls' scattering added to the modes' widths. Of the heat in those grains, tunnelling aside, half is carried below 38 cm⁻¹ and nine tenths below 151, and the lowest three branches carry 58%. With tunnelling, the conductivity within such a grain is 0.76 W/(m K) along a, 0.76 along b and 0.63 along c. Tunnelling isn't calculated again for the mean values without four-phonon scattering and with one isotope of each element, but is held at 0.25 W/(m K).", "By the fitted force constants, the lowest optical mode at Γ is 37 cm⁻¹, moving the atoms mostly along c, with 87% of its kinetic energy on Ag and 13% on Se; and the lowest mode of the waves that double the cell, at Z, is 35 cm⁻¹, moving the atoms mostly along c, with 91% of its kinetic energy on Ag. Under 40 cm⁻¹ the fit can be off by tens of cm⁻¹, and can hide a weak instability. A mode can be low because its atoms are heavy, so these shares needn't show which atom is held most loosely.", "At 600 K its phonons are strongly damped. Heat then also shifts their frequencies, which is left out, and can change the value by a third or more.", "A separate calculation of its harmonic spectrum, by frozen waves, found no imaginary mode at its own wavevectors."]}, "run_times": {"this_property": ["Drawing of randomly displaced supercells: 2 s on 4 vCPUs (AMD EPYC).", "r²SCAN single point, 74 runs: from 9 s (40 atoms, 8 k-points) to 32 s (40 atoms, 3×3×3 k-mesh) on 16 vCPUs (AMD EPYC), summing to 17 min.", "r²SCAN single point, 70 runs: from 12 s (24 atoms, 2×2×2 k-mesh) to 31 s (40 atoms, 6 k-points) on 4 vCPUs (AMD EPYC), summing to 26 min.", "r²SCAN DFPT permittivity and Born charges with their ground state (8 atoms, 128 k-points, further k-points of its own for the field's response): 43 s on 16 vCPUs (AMD EPYC).", "phono3py and FourPhonon, phonon Boltzmann transport with three-phonon scattering and randomly sampled four-phonon processes, after a fit of force constants to given forces (8 atoms, 1,215 three-phonon q-points): 2.6 min on 16 vCPUs (AMD EPYC).", "Together these used 7.1 vCPU-hours."]}}